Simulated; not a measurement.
{"formula": "Nb2O3", "space_group": "C2/c", "property": "phonon spectrum", "method": {"name": "harmonic phonons by finite displacements in r²SCAN", "program": "The DFT code for the forces and phonopy 4.13 for the interpolation, with our own scripts for the force constants and sums", "known_error": "In our tests on crystals that r²SCAN makes metals without moments, the entropy at 298 K was typically 2% from the measured one and at worst 13% too low (13 crystals), the highest optical frequency at Γ, without any longitudinal shift, typically 4% and at worst 14% (14), and the zone's boundary wasn't tested."}, "notes": ["The force constants are from frozen waves at 6 distinct wavevectors, on a superlattice that is at least 10 Å across.", "The electrons are smeared by 0.15 eV, which weakens any anomaly that comes from the Fermi surface.", "The sums over the modes are given whether or not the crystal survives to each temperature, and leave out anharmonicity, thermal expansion and the electrons' part.", "The k-points can move a metal's low modes far: in our tests a denser mesh raised one by half in one metal, and made a large imaginary one real in another.", "An instability that the Fermi surface causes between the calculated wavevectors could be missed, as could a weak one to a uniform strain.", "The Debye temperature is that of a Debye spectrum with the same mean frequency, and can lie far from the usual one, which rests on the sound waves.", "The dispersion's lines are in the reciprocal axes of the conventional cell, and run from Γ up to the wave that doubles the primitive cell. A point with * is interpolated, which is least sure for the lowest branches, and can make a real mode imaginary.", "Wavevectors q are in the reciprocal axes of the conventional cell."], "caution": "Some of these results are doubtful; see the notes after them.", "values": {"has_imaginary_modes": false, "highest_frequency_cm-1": 619, "optical_frequencies_at_gamma_cm-1": [172, 211, 214, 255, 261, 273, 305, 319, 320, 322, 333, 350, 353, 371, 382, 434, 451, 470, 478, 498, 549, 560, 561, 590, 600, 601, 610], "frequencies_at_zone_boundary_cm-1": {"q = (1, 0, 0)": [110, 133, 173, 179, 189, 193, 211, 231, 258, 268, 308, 309, 328, 363, 363, 367, 368, 390, 447, 451, 470, 476, 478, 546, 556, 557, 585, 603, 612, 613], "q = (1/2, 1/2, 0)": [125, 142, 150, 152, 181, 233, 241, 242, 262, 277, 290, 301, 316, 330, 352, 355, 371, 403, 442, 462, 467, 477, 490, 529, 551, 581, 590, 601, 602, 618], "q = (1, 0, 1/2)": [127, 127, 153, 153, 208, 208, 228, 228, 278, 278, 306, 306, 342, 342, 350, 350, 391, 391, 443, 443, 471, 471, 526, 526, 569, 569, 599, 599, 604, 604], "q = (0, 0, 1/2)": [135, 135, 161, 161, 186, 186, 252, 252, 276, 276, 317, 317, 328, 328, 355, 355, 389, 389, 454, 454, 476, 476, 534, 534, 555, 555, 592, 592, 598, 598], "q = (1/2, 1/2, 1/2)": [142, 157, 179, 181, 185, 210, 211, 226, 258, 280, 301, 304, 330, 348, 359, 369, 373, 390, 452, 456, 460, 470, 531, 535, 565, 566, 574, 593, 606, 607]}, "dispersion_cm-1": {"(ζ, 0, 0)": {"ζ = 0": [0, 0, 0, 172, 211, 214, 255, 261, 273, 305, 319, 320, 322, 333, 350, 353, 371, 382, 434, 451, 470, 478, 498, 549, 560, 561, 590, 600, 601, 610], "ζ = 1/2*": [67, 91, 140, 163, 197, 211, 233, 244, 272, 282, 313, 316, 327, 341, 354, 357, 376, 385, 440, 447, 469, 477, 493, 553, 553, 576, 585, 591, 606, 613], "ζ = 1": [110, 133, 173, 179, 189, 193, 211, 231, 258, 268, 308, 309, 328, 363, 363, 367, 368, 390, 447, 451, 470, 476, 478, 546, 556, 557, 585, 603, 612, 613]}, "(0, ζ, 0)": {"ζ = 0": [0, 0, 0, 172, 211, 214, 255, 261, 273, 305, 319, 320, 322, 333, 350, 353, 371, 382, 434, 451, 470, 478, 498, 549, 560, 561, 590, 600, 601, 610], "ζ = 1/2*": [116, 132, 151, 179, 185, 216, 237, 242, 259, 283, 288, 307, 307, 332, 356, 358, 384, 398, 450, 452, 470, 475, 486, 529, 551, 570, 593, 597, 613, 617], "ζ = 1": [110, 133, 173, 179, 189, 193, 211, 231, 258, 268, 308, 309, 328, 363, 363, 367, 368, 390, 447, 451, 470, 476, 478, 546, 556, 557, 585, 603, 612, 613]}, "(0, 0, ζ)": {"ζ = 0": [0, 0, 0, 172, 211, 214, 255, 261, 273, 305, 319, 320, 322, 333, 350, 353, 371, 382, 434, 451, 470, 478, 498, 549, 560, 561, 590, 600, 601, 610], "ζ = 1/4*": [80, 81, 118, 175, 193, 198, 262, 266, 273, 293, 311, 325, 327, 330, 344, 349, 381, 394, 440, 460, 466, 478, 512, 544, 546, 575, 582, 592, 602, 610], "ζ = 1/2": [135, 135, 161, 161, 186, 186, 252, 252, 276, 276, 317, 317, 328, 328, 355, 355, 389, 389, 454, 454, 476, 476, 534, 534, 555, 555, 592, 592, 598, 598]}}, "density_of_states": {"bin_width_cm-1": 40, "percent_of_modes": [0, 1, 2, 6, 9, 6, 7, 9, 11, 8, 1, 13, 3, 7, 10, 7]}, "mean_frequency_cm-1": 372, "mean_frequency_by_element_cm-1": {"Nb": 250, "O": 453}, "debye_temperature_of_the_mean_frequency_K": 713, "widest_gap_cm-1": 31, "branch_groups": [{"branches": 18, "range_cm-1": [0, 403], "kinetic_energy_percent": {"Nb": 63, "O": 37}}, {"branches": 12, "range_cm-1": [434, 619], "kinetic_energy_percent": {"O": 94}}], "zero_point_energy_meV_per_atom": 69.1, "vibrational_free_energy_meV_per_atom": {"50 K": 69, "100 K": 68, "200 K": 62, "298 K": 49, "600 K": -28, "1000 K": -185}, "vibrational_entropy_J_per_K_mol_atoms": {"50 K": 0.5, "100 K": 2.8, "200 K": 9.7, "298 K": 16.4, "600 K": 31.4, "1000 K": 43.5}, "isochoric_heat_capacity_J_per_K_mol_atoms": {"50 K": 1.4, "100 K": 6.0, "200 K": 14.4, "298 K": 18.9, "600 K": 23.1, "1000 K": 24.3}, "isochoric_specific_heat_at_298_K_J_per_g_K": 0.404, "mean_on_site_force_constant_N_per_m": {"Nb": 400, "O": 208}, "rms_displacement_along_one_axis_at_298_K_Å": {"Nb": 0.05, "O": 0.067}, "rms_displacement_along_one_axis_at_0_K_Å": {"Nb": 0.03, "O": 0.051}, "rms_displacement_by_axis_at_298_K_Å": {"Nb": {"a": 0.05, "b": 0.047, "c": 0.053}, "O": {"a": 0.065, "b": 0.065, "c": 0.068}}}, "structure": {"cell": {"a": 9.343, "b": 5.236, "c": 5.179, "beta": 116.91}, "sites": [["Nb", "8f", 0.0833, 0.2096, 0.032], ["O", "4e", 0, 0.4497, 0.25], ["O", "8f", 0.1802, 0.1351, 0.74]], "relaxed_in": "r²SCAN", "starting_structure": "a calculated one from the Alexandria database"}, "ground_state": {"method": "r²SCAN", "program": "dft", "energy_above_hull_meV_per_atom": 39, "magnetic_order": "none"}, "notes_on_the_results": {"notes": ["The zone's boundary is listed only where a wave doubles the cell. The softest mode there has 84% of its kinetic energy on Nb and 16% on O, and moves the atoms mostly along c.", "It's calculated as a metal, without LO–TO splitting, so if the real crystal has a gap, the top of each band of modes may be too low.", "The remaining notes are on the crystal's structure and ground state.", "The crystal lies 39 meV per atom above another structure of this formula, one built by analogy with a form of TiNb₃O₆, in space group R-3."]}, "run_times": {"this_property": ["r²SCAN single point, 71 runs: from 7 s (10 atoms, 576 k-points) to 35 s (20 atoms, 288 k-points) on 16 vCPUs (AMD EPYC), summing to 29 min.", "phonopy, phonon spectrum and thermal properties from given force constants (10 atoms): 2 s on 4 vCPUs (Intel Xeon).", "phonopy, phonon density of states from given force constants (10 atoms): 2 s on 4 vCPUs (Intel Xeon).", "phonopy, phonon dispersion from given force constants (10 atoms): 2 s on 4 vCPUs (Intel Xeon).", "Together these used 7.8 vCPU-hours."]}}